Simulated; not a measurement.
{"formula": "LaAlO3", "space_group": "Imma", "property": "phonon spectrum", "method": {"name": "harmonic phonons by finite displacements in r²SCAN", "program": "The DFT code for the forces and phonopy 4.13 for the dynamical matrices, with our own scripts for the force constants, their interpolation and the sums", "known_error": "In our tests of r²SCAN on insulators without moments, the highest optical frequency at Γ, without any longitudinal shift, was typically 1.3% from the measured one (91 crystals) and the entropy at 298 K 1.2% (62), with nine in ten within about 6 and 4%, but one soft polar mode was 30% too low. Those tests had phonopy's usual interpolation, and not this one, which hasn't been tested against measurement. It's least sure for the softest sound waves, which it can make too stiff or too soft, and so for the displacements, above all in layers, chains or molecules."}, "notes": ["The force constants are from frozen waves at 5 distinct wavevectors, on a superlattice that is at least 10 Å across. One further wave was calculated apart, and the interpolation doesn't use it.", "The LO–TO splitting is from Born charges and ε∞ found by perturbation theory with r²SCAN.", "The sums over the modes are given whether or not the crystal survives to each temperature, and leave out anharmonicity and thermal expansion.", "An instability between the calculated wavevectors could be missed, as could a weak one to a uniform strain.", "The Debye temperature is that of a Debye spectrum with the same mean frequency, and can lie far from the usual one, which rests on the sound waves.", "Wavevectors q are in the reciprocal axes of the conventional cell. After ≡ comes the shortest equivalent one.", "The remaining notes are on the crystal's structure and ground state.", "The gap in r²SCAN is typically 20 to 30% too narrow, by our tests."], "caution": "Some of these results are doubtful; see the notes after them.", "structure": {"cell": {"a": 5.36, "b": 7.572, "c": 5.374}, "sites": [["La", "4e", 0, 0.25, 0.4993], ["Al", "4a", 0, 0, 0], ["O", "4e", 0, 0.25, 0.9641], ["O", "8g", 0.25, 0.0183, 0.25]], "relaxed_in": "r²SCAN", "starting_structure": "a calculated one from the Open Quantum Materials Database"}, "values": {"has_imaginary_modes": null, "highest_frequency_cm-1": 767, "optical_frequencies_at_gamma_cm-1": [16, 45, 140, 143, 144, 161, 168, 173, 182, 302, 314, 341, 423, 424, 426, 464, 465, 470, 477, 483, 491, 492, 494, 641, 645, 652, 767], "frequencies_at_zone_boundary_cm-1": {"q = (0, 0, 1) ≡ (0, 1, 0)": [80, 95, 108, 131, 139, 141, 201, 240, 242, 308, 341, 342, 350, 361, 367, 371, 376, 376, 414, 414, 472, 534, 537, 544, 619, 631, 635, 639, 660, 727], "q = (1/2, 0, 1/2)": [95, 95, 103, 129, 131, 132, 220, 240, 241, 320, 320, 348, 352, 352, 361, 367, 380, 382, 414, 417, 472, 532, 533, 542, 621, 634, 635, 641, 662, 724], "q = (0, 1/2, 1/2)": [106, 108, 120, 120, 135, 135, 198, 206, 222, 229, 229, 230, 366, 367, 393, 402, 402, 414, 465, 465, 470, 470, 564, 568, 570, 573, 582, 583, 751, 751], "q = (1/2, 1/2, 0)": [111, 111, 120, 120, 140, 140, 204, 204, 216, 216, 262, 262, 365, 365, 397, 397, 404, 404, 467, 467, 472, 472, 569, 569, 573, 573, 574, 574, 749, 749]}, "dispersion_cm-1": {"(ζ, 0, 0)": {"ζ = 0": [0, 0, 0, 16, 45, 140, 143, 144, 161, 173, 182, 272, 302, 314, 341, 424, 426, 464, 465, 470, 477, 483, 491, 492, 494, 586, 645, 652, 724, 767], "ζ = 1/2*": [95, 101, 115, 130, 147, 153, 211, 218, 227, 238, 240, 306, 317, 345, 371, 405, 418, 436, 440, 455, 477, 483, 520, 564, 569, 582, 591, 634, 725, 749], "ζ = 1": [80, 95, 108, 131, 139, 141, 201, 240, 242, 308, 341, 342, 350, 361, 367, 371, 376, 376, 414, 414, 472, 534, 537, 544, 619, 631, 635, 639, 660, 727]}, "(0, ζ, 0)": {"ζ = 0": [0, 0, 0, 16, 45, 140, 143, 144, 161, 168, 182, 272, 302, 314, 341, 423, 426, 464, 465, 470, 477, 483, 491, 492, 494, 590, 641, 652, 726, 767], "ζ = 1/2*": [62, 90, 112, 122, 137, 138, 152, 195, 202, 203, 241, 312, 323, 340, 353, 421, 422, 425, 428, 435, 469, 511, 521, 523, 539, 602, 637, 646, 704, 759], "ζ = 1": [80, 95, 108, 131, 139, 141, 201, 240, 242, 308, 341, 342, 350, 361, 367, 371, 376, 376, 414, 414, 472, 534, 537, 544, 619, 631, 635, 639, 660, 727]}, "(0, 0, ζ)": {"ζ = 0": [0, 0, 0, 16, 45, 140, 143, 144, 161, 168, 173, 277, 302, 314, 341, 423, 424, 464, 465, 470, 477, 483, 491, 492, 494, 602, 641, 645, 730, 767], "ζ = 1/2*": [96, 97, 113, 124, 147, 147, 192, 210, 216, 240, 255, 282, 319, 345, 367, 413, 416, 442, 442, 447, 475, 482, 522, 559, 575, 575, 602, 635, 728, 750], "ζ = 1": [80, 95, 108, 131, 139, 141, 201, 240, 242, 308, 341, 342, 350, 361, 367, 371, 376, 376, 414, 414, 472, 534, 537, 544, 619, 631, 635, 639, 660, 727]}}, "density_of_states": {"bin_width_cm-1": 40, "percent_of_modes": [0, 1, 9, 10, 3, 7, 5, 6, 5, 6, 10, 7, 6, 4, 7, 7, 1, 1, 5, 1]}, "mean_frequency_cm-1": 374, "mean_frequency_by_element_cm-1": {"La": 137, "Al": 430, "O": 435}, "debye_temperature_of_the_mean_frequency_K": 718, "widest_gap_cm-1": 8, "branch_groups": [{"branches": 28, "range_cm-1": [0, 652], "kinetic_energy_percent": {"O": 58, "La": 21, "Al": 21}}, {"branches": 2, "range_cm-1": [660, 767], "kinetic_energy_percent": {"O": 89}}], "zero_point_energy_meV_per_atom": 69.6, "vibrational_free_energy_meV_per_atom": {"50 K": 69, "100 K": 68, "200 K": 60, "298 K": 45, "600 K": -36, "1000 K": -199}, "vibrational_entropy_J_per_K_mol_atoms": {"50 K": 1.0, "100 K": 4.1, "200 K": 11.3, "298 K": 18.0, "600 K": 32.8, "1000 K": 44.9}, "isochoric_heat_capacity_J_per_K_mol_atoms": {"50 K": 2.5, "100 K": 7.0, "200 K": 14.4, "298 K": 18.7, "600 K": 23.0, "1000 K": 24.2}, "isochoric_specific_heat_at_298_K_J_per_g_K": 0.437, "mean_on_site_force_constant_N_per_m": {"La": 195, "Al": 318, "O": 206}, "rms_displacement_along_one_axis_at_298_K_Å": null, "rms_displacement_along_one_axis_at_0_K_Å": null, "rms_displacement_by_axis_at_298_K_Å": null}, "measured": ["Measured on La2Al2O6 (R-3c): heat capacity 18.529 J/(K·mol of atoms) (298 K).", "Measured on La2Al2O6 (R-3c): heat capacity 185.29 J/(mol K) (298 K)."], "ground_state": {"method": "r²SCAN", "program": "dft", "energy_above_hull_meV_per_atom": 0, "magnetic_order": "none"}, "notes_on_the_results": {"notes": ["For the interpolation, each force constant, apart from the dipoles' part, which is summed by Ewald's method, is shared among its pair's periodic images, with weights that fall as the seventh power of their distance, and the shares are then adjusted to meet Born and Huang's conditions of rotational invariance and zero stress. That leaves the modes at the superlattice's own wavevectors as they were calculated.", "Calculated apart, the lowest mode is 33 cm⁻¹ at q = (0, 1/4, 0), where the interpolation gives 32.", "No mode is imaginary at the wavevectors that were calculated. Between them the interpolation dips to 10i cm⁻¹ in a few modes, which is probably its own error.", "The mode of 16 cm⁻¹ at Γ is within the calculation's noise of zero, and so might be imaginary.", "The optical frequencies at Γ are without the shift of the longitudinal modes, which takes none above the highest.", "The zone's boundary is listed only where a wave doubles the cell. The softest mode there has 70% of its kinetic energy on La and 30% on O, and moves the atoms mostly along a. O moves furthest.", "The displacements are unsettled and may be far off, and the sums at 50 to 200 K are less sure than the rest, since they rest on the longest waves, which the interpolation makes too soft.", "The dispersion's lines are in the reciprocal axes of the conventional cell, and run from Γ up to the wave that doubles the primitive cell. A point with * is interpolated, which is least sure for the lowest branches, and can make a real mode imaginary, or an imaginary one real. At ζ = 0 the longitudinal modes have their shift for that direction. Here the interpolation may well make the lowest modes too soft.", "The remaining notes are on the crystal's structure and ground state.", "The crystal's relaxation began in space group Pnma with 20 atoms in the primitive cell, and ended within 0.03 Å of the higher symmetry of space group Imma."]}, "run_times": {"this_property": ["r²SCAN single point, 47 runs: from 9 s (10 atoms, 144 k-points) to 32 s (20 atoms, 64 k-points) on 4 vCPUs (AMD EPYC), summing to 19 min.", "r²SCAN single point, 5 runs (80 atoms, 18 k-points): 32 to 40 s each on 16 vCPUs (AMD EPYC), summing to 3.0 min.", "r²SCAN DFPT permittivity and Born charges with their ground state (10 atoms, 72 k-points, further k-points of its own for the field's response): 20 s on 4 vCPUs (AMD EPYC).", "phonopy, phonon spectrum and thermal properties from given force constants (10 atoms): 3 s on 4 vCPUs (Intel Xeon).", "phonopy, phonon spectrum and thermal properties from given force constants (10 atoms): 25 s on 1 vCPU (Intel Xeon).", "phonopy, phonon density of states from given force constants (10 atoms): 11 s on 1 vCPU (Intel Xeon).", "phonopy, phonon dispersion from given force constants (10 atoms): 1 s on 1 vCPU (Intel Xeon).", "Together these used 2.1 vCPU-hours."]}}